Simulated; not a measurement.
{"formula": "URu3B2", "space_group": "P6/mmm", "property": "magnetic ground state among collinear orders", "method": {"name": "r²SCAN", "program": "dft", "known_error": "On compounds of Ce, Yb and the actinides in our tests, it told rightly whether a magnet has a net moment or is an antiferromagnet in 29 of 41, and gave moments to 30 of 43 that have no magnetic order."}, "notes": ["The moments are spins alone, and a site's is that within a sphere whose radius is about 0.4 of its atom's shortest bond.", "The values with spin–orbit coupling rest on a further run, with no atom moved and the spins started along c. All the others leave it out.", "The polarisation is averaged over about 0.1 eV.", "A partly filled 5f shell has several states in r²SCAN, and a calculation can end in one that is up to 0.1 eV per atom above the lowest, with another gap and another ranking of the magnetic orders. In our tests, r²SCAN's volumes for metals with moments on uranium ran from 4% too small to 7% too large.", "The moments on uranium are the spins alone, without the orbital moment, which opposes the spin and is usually as large or larger. The real moments on uranium, and their order, may be quite different, and in many such metals they vanish.", "DFT can miss strong correlation in the 5f bands of uranium, so the real states at the Fermi level may be quite different.", "r²SCAN can give a metal moments that are too large, or that the real one lacks, and can choose the wrong order."], "caution": "Some of these results are doubtful; see the notes after them.", "structure": {"cell": {"a": 5.472, "c": 2.982}, "sites": [["U", "1a", 0, 0, 0], ["Ru", "3g", 0.5, 0, 0.5], ["B", "2c", "1/3", "2/3", 0]], "relaxed_in": "r²SCAN", "starting_structure": "a calculated one from the Materials Project"}, "values": {"magnetic_order": "ferromagnetic", "kind_of_order_is_decided_in_this_method": true, "net_moment_μB_per_formula_unit": 1.32, "magnetisation_T": 0.2, "site_moments_μB": {"U": 1.72, "Ru": -0.2}, "spin_polarisation_at_fermi_level_percent": 39, "with_spin_orbit": {"sizes_of_spin_moments_μB": {"U": 1.39, "Ru": 0.15}, "net_spin_moment_μB_per_formula_unit": 1.14}, "without_it_on_the_same_k_points": {"sizes_of_spin_moments_μB": {"U": 1.74, "Ru": 0.19}, "net_spin_moment_μB_per_formula_unit": 1.41}, "list_of_orders": [{"order": "parallel spins", "energy_meV_per_magnetic_atom": 0}, {"order": "spins opposed in none of the U–U pairs at 2.98 Å and 2/3 at 5.47 Å", "energy_meV_per_magnetic_atom": 13.1}, {"order": "spins opposed in all of the U–U pairs at 2.98 Å and 2/3 at 5.47 Å (1.4 μB on U)", "energy_meV_per_magnetic_atom": 121}, {"order": "spins opposed in half of the U–U pairs at 2.98 Å and 2/3 at 5.47 Å", "energy_meV_per_magnetic_atom": 124}]}, "ground_state": {"method": "r²SCAN", "program": "dft", "energy_above_hull_meV_per_atom": 0}, "notes_on_the_results": {"notes": ["By their coarse meshes of k-points, the list's energies can be several meV off.", "This is the lowest state found from seven collinear starts. The list's distances and energies, per U, are from rougher runs with fewer k-points, on the structure relaxed from parallel spins. With the two compared states relaxed and with the full k-points, the best other state lies 12.6 meV per U higher. The list leaves out further states, from +124 up.", "Spin–orbit coupling takes the ground state's density of states at the Fermi level from 0.54 to 0.43 per eV per atom."]}}